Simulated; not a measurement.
{"formula": "CaGeSi", "space_group": "C2/m", "property": "orbital make-up of the electronic states", "method": {"name": "r²SCAN, with Löwdin's projections of the states", "program": "our DFT code", "known_error": "In our tests on 61 crystals, our DFT code and VASP agreed within 0.05 eV on a centre and 1 point on a share nine times in ten, but another choice of orbitals often changes a share by 10 to 60% of itself, and typically moves a centre by 0.1 eV, or by 0.3 for an early metal's d and 0.7 for a metal's p."}, "notes": ["Our DFT code projects the states on free atoms' orbitals, made orthogonal by Löwdin's method, and our own script averages over energy, so counts and shares are approximate.", "A shell's centre is the mean energy of the middle 80% of its filled states, over all its element's atoms, and its marks are the means around their 10% and 90% points. Its count includes its share of the bonds, so a formally empty shell has one too.", "Energies are from the Fermi level, and states are counted down to −17 eV. A shell may have gaps between its marks, so its centre is a mean and needn't be a level. Weight in a distant band can pull a mark far out, and the centre too.", "Densities of states are of both spins, and are converged to about 5%, except beside narrow peaks and in dips. Those at the Fermi level are averaged over about 0.1 eV, so beside a steep edge they take in its tail.", "The rest of the states lies in shells that aren't named, such as most elements' outer s, or in no orbital, as between the atoms. Most metals' empty p shells aren't projected on, so their neighbours' counts and shares take in part of that weight.", "The empty d shell of Ca is projected on for the shares, and not for the counts.", "The d shell of Ca is wide enough to take in part of the neighbours' states, so its weight at the Fermi level can be too high."], "caution": "The crystal's structure or ground state is in some doubt; see the notes after the results.", "structure": {"cell": {"a": 10.765, "b": 3.902, "c": 6.755, "beta": 102.12}, "sites": [["Ca", "4i", 0.2475, 0, 0.2523], ["Ge", "4i", 0.0512, 0, 0.8459], ["Si", "4i", 0.4535, 0, 0.6469]], "relaxed_in": "r²SCAN", "starting_structure": "a calculated one from the Alexandria database"}, "values": {"filled_shells": {"Ge 4s": {"electrons_per_atom": 1.5, "centre_eV": -9.08, "lower_mark_eV": -11.6, "upper_mark_eV": -4.5}, "Ge 4p": {"electrons_per_atom": 3.2, "centre_eV": -3.35, "lower_mark_eV": -7.8, "upper_mark_eV": -1.5}, "Si 3p": {"electrons_per_atom": 3.1, "centre_eV": -3.42, "lower_mark_eV": -8.2, "upper_mark_eV": -1.5}}, "states_at_the_fermi_level_per_eV_per_atom": 0.18, "mean_states_per_eV_per_atom_in_ranges_from_the_fermi_level": {"−1.5 to 0 eV": 0.17, "−0.3 to 0 eV": 0.075, "0 to 0.3 eV": 0.34, "0 to 1.5 eV": 0.44}, "shares_at_the_fermi_level_percent": {"Ca 3d": 52, "Ge 4p": 15, "Si 3p": 12, "Ge 4s": 4, "the rest": 16}, "states_at_the_fermi_level_per_eV_per_atom_of_its_element": {"Ca 3d": 0.27, "Ge 4s": 0.023, "Ge 4p": 0.081, "Si 3p": 0.065}}, "ground_state": {"method": "r²SCAN", "program": "our DFT code", "energy_above_hull_meV_per_atom": 15, "magnetic_order": "none"}, "notes_on_the_results": {"notes": ["Within 1.5 eV of the Fermi level the density of states, per eV and atom and averaged over about 0.1 eV, is highest (0.50) at the lower end of that range. Within 1.5 eV of the Fermi level it is lowest (0.047) at −0.25 eV.", "The remaining notes are on the crystal's structure and ground state.", "Another structure of this formula, one from OQMD in space group R-3m, lies 6 meV per atom below the crystal."]}, "run_times": {"this_property": ["Our DFT code, r²SCAN single point with density of states, 2 runs (6 atoms, 600 k-points, 3,240-point k-mesh for the density of states): 29 s each on 16 vCPUs (Intel Xeon).", "Of these, the runs added for the analysis of the shells (methods run: r²SCAN) used 7.7 vCPU-minutes.", "Of these, the runs added for the analysis of the Fermi level (methods run: r²SCAN) used 7.7 vCPU-minutes.", "A calculation may also rest on runs that weren't added for it."]}}